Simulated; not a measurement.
{"material": "amorphous B₂O₃", "nominal_atomic_percent": {"B": 40.0, "O": 60.0}, "how_its_cells_were_made": "The learned potential PET-MAD-S 1.6 cooled 6 melts of about 100 atoms (starting temperature 2800 to 3700 K) at 76 to 100 K/ps, with its pressure corrected to DFT's, to 45% of their starting temperature, and then to 300 K in a few ps. VASP, in r²SCAN+rVV10 without spin, then relaxed each glass's atoms and volume at 0 K. Springs kept the hot anions from pairing. So fast a quench leaves more disorder than a real glass has, and the composition may really crystallise or unmix.", "cell": "Number 5 of 6. One cell's values scatter about the glass's.", "atoms_in_the_cell": {"B": 40, "O": 60}, "structure": {"method": "A learned potential's quench, last relaxed in r²SCAN+rVV10 by our DFT code.", "cubic_cell_side_angstrom": 10.781, "positions_angstrom": {"B": [[8.6, 7.83, 5.45], [9.53, 6.45, 9.0], [7.35, 0.87, 1.46], [5.19, 7.37, 6.53], [6.87, 3.96, 3.72], [3.97, 0.23, 4.09], [3.28, 1.91, 9.66], [9.85, 5.64, 4.8], [6.89, 4.42, 9.71], [2.11, 8.75, 10.7], [5.7, 8.18, 1.71], [7.81, 2.14, 4.98], [6.32, 5.33, 5.55], [0.27, 2.04, 3.55], [4.72, 3.24, 2.8], [0.54, 4.49, 3.23], [2.07, 0.28, 0.48], [1.95, 6.22, 10.61], [9.59, 2.12, 6.87], [3.82, 2.4, 7.39], [5.29, 10.61, 1.78], [1.71, 0.84, 5.07], [0.51, 0.16, 7.14], [8.89, 9.71, 2.0], [8.52, 8.35, 7.91], [3.22, 5.8, 6.31], [3.69, 3.59, 5.18], [8.89, 5.13, 10.66], [5.86, 3.81, 7.52], [6.47, 9.46, 7.19], [1.71, 6.41, 8.04], [9.67, 4.58, 7.09], [4.72, 5.93, 1.2], [6.0, 0.47, 5.57], [10.76, 0.39, 1.73], [8.07, 3.01, 0.42], [1.15, 8.83, 8.34], [2.53, 5.29, 2.0], [7.58, 8.39, 3.38], [4.25, 3.64, 0.44]], "O": [[4.89, 4.87, 0.34], [5.12, 2.68, 7.71], [7.65, 5.47, 10.15], [0.05, 3.25, 3.01], [9.02, 3.99, 0.62], [8.22, 1.84, 1.1], [10.03, 10.07, 1.35], [2.07, 5.57, 6.99], [6.01, 0.89, 1.25], [0.96, 0.93, 0.93], [1.87, 4.79, 3.06], [4.11, 3.05, 4.0], [9.14, 7.75, 8.99], [6.21, 6.57, 6.12], [1.12, 7.6, 7.73], [7.94, 3.26, 4.2], [2.06, 7.47, 0.38], [1.91, 5.92, 9.29], [8.98, 6.66, 4.88], [5.41, 8.67, 6.85], [7.82, 10.57, 2.16], [3.06, 1.74, 8.32], [4.73, 0.13, 5.22], [9.05, 8.2, 6.67], [6.64, 1.43, 4.83], [3.84, 3.1, 10.05], [5.46, 7.04, 1.01], [3.71, 4.95, 5.36], [10.5, 1.25, 7.36], [6.33, 8.12, 2.93], [9.53, 5.7, 7.85], [9.93, 5.88, 10.21], [10.06, 4.7, 5.78], [6.21, 4.15, 6.24], [7.76, 8.63, 4.72], [3.9, 6.94, 6.64], [6.07, 3.49, 2.72], [0.34, 9.84, 7.92], [4.0, 3.07, 1.65], [10.54, 0.91, 2.96], [6.6, 5.21, 4.22], [9.43, 3.32, 7.56], [10.51, 5.51, 3.62], [6.24, 4.61, 8.53], [4.51, 0.04, 2.85], [7.05, 3.18, 10.29], [6.61, 10.71, 6.67], [1.51, 0.11, 6.2], [7.37, 9.03, 8.13], [2.64, 0.46, 4.15], [0.91, 1.91, 4.75], [8.68, 8.48, 2.54], [3.77, 5.85, 2.19], [3.29, 2.74, 6.18], [1.98, 9.09, 9.39], [1.99, 5.19, 0.73], [5.35, 9.38, 1.18], [2.26, 9.74, 0.84], [3.0, 0.91, 10.52], [8.8, 1.76, 5.83]]}}, "density": {"method": "The volume that VASP's r²SCAN+rVV10 gave after the learned potential's quench.", "known_error": "It was 4% from the measured density (root mean square) in 45 oxide glasses and dense films.", "g_per_cm3": 1.85}, "thermal_conductivity": {"method": "Calculated by the harmonic theory of Allen and Feldman, in r²SCAN+rVV10 without spin, by our plane-wave PAW DFT code. That relaxed the cell's atoms again at its volume, to 0.003 eV/Å, and found its force constants by perturbation theory, at 500 eV and Γ. They were interpolated to 4×4×4 wavevectors, with the long-ranged forces of the Born charges. A mode's diffusivity sums its couplings to the others by the heat flux, and we gave that sum's delta function a Gaussian's standard deviation of 2.1 meV, which is four spacings of the lower half of the modes. The modes have Bose–Einstein statistics, and the structure is frozen at every temperature. Anharmonicity, the long free paths of sound waves, any electrons' heat and a film's interfaces are left out.", "known_error": "It usually reads low, and it failed its check on films. For about 55 bulk oxide glasses at room temperature, it gave a median 0.8 of the measured value, and 0.65 to 1.1 for eight in ten. About a quarter of those were measured as diffusivities, which we multiplied by our own heat capacities. For 19 oxide and nitride films the median was 0.8 too, but that range was 0.5 to 1.6, and it predicted the changes between one laboratory's films no better than assuming none. In–Zn and In–Ga–Zn oxides read 0.45 to 0.75, and no oxide of Hf or Zr could be checked. Other temperatures are nearly unchecked, and the cold values can be much lower still, as Si₃N₄'s was at 100 K.", "cautions": ["Some of these results are doubtful; see the notes after them."], "at_300_k_w_per_m_k": 0.579, "along_x_y_and_z_at_300_k_w_per_m_k": [0.488, 0.698, 0.552], "by_temperature_w_per_m_k": {"100 K": 0.248, "150 K": 0.337, "200 K": 0.423, "250 K": 0.504, "300 K": 0.579, "400 K": 0.709, "500 K": 0.812, "600 K": 0.891}, "notes_on_the_results": {"cautions": ["In this cell, some interpolated modes away from Γ are imaginary, and are left out."]}}, "dielectric_response": {"method": "Perturbation theory in r²SCAN+rVV10 by our DFT code, on a shifted 2×2×2 mesh, with the ions' part from the harmonic modes at Γ. One soft mode can dominate that part in a cell.", "known_error": "These weren't themselves checked against measurements. In 356 oxide cells both constants were a median 2% above those of a method in VASP, whose static constant erred by about 25% against measured oxides. That one was 1.6 to 1.8 times too high for five of nine films with much La or Zr, and only 0.4 to 0.6 of the four highest measured constants, those of Nb₂O₅, SrTa₂O₆, LaLuO₃ and a bismuth borate.", "electronic_dielectric_constant": 2.16, "static_dielectric_constant": 3.35, "mean_born_charges_e": {"B": 2.26, "O": -1.51}}, "run_times": ["r²SCAN+rVV10 relaxation, perturbation theory with a field and Allen–Feldman sums in our DFT code (100 atoms): 348 s on 16 vCPUs (AMD EPYC)."]}